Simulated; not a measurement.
{"formula": "U3O8", "space_group": "Cmmm", "property": "relaxed structure and formation energy", "method": {"name": "r²SCAN+U (U = 1 eV on uranium)", "program": "dft", "known_error": "On oxides and halides of Ce and uranium in our tests, it missed measured formation enthalpies by 0.04 eV per atom on average."}, "notes": ["The values with spin–orbit coupling rest on a further run, with no atom moved and the spins started along c. All the others leave it out.", "The hull is built from a list of measured and predicted phases of these elements, in the same method. Most of those were relaxed by a learned potential and then loosely by DFT, which in a few left the potential's cell as it was.", "The energies of the metals with a U, and of O₂, F₂ and Cl₂, each have a shift that is fitted to measured formation enthalpies.", "A label such as U1 counts that element's sites, in the structure's order.", "A real form can lie above another if it is made at high pressure or temperature. DFT can also misrank two forms, as r²SCAN puts rutile above anatase, and hcp Co above bcc.", "The moments on uranium are the spins alone, without the orbital moment, which opposes the spin and is usually as large or larger. The real moments on uranium, and their order, may be quite different, or they may vanish.", "Uranium has no stable isotope, so this crystal is radioactive.", "Its gap is called direct or indirect in the zone of the magnetic cell, which is twice as large as the crystal's primitive cell and folds its bands.", "The formation energy isn't corrected for spin–orbit coupling.", "In our tests on UO₂, CeO₂ and CeF₃, the gap in r²SCAN+U was about 1 to 3 eV too narrow (against the measured gaps in Chen and Kaltsoyannis, J. Phys. Chem. C 126, 11426, 2022; Lukens et al., Chemical Science, 2023; and Itoh et al., Journal of Luminescence, 2009).", "With spin–orbit coupling a gap in r²SCAN+U is usually too narrow, so it needn't be nearer the real one than the gap without.", "r²SCAN+U can choose the wrong magnetic order, or give one to a crystal that really has none."], "caution": "Some of these results are doubtful; see the notes after them.", "values": {"formation_energy_eV_per_atom": -3.368, "energy_above_hull_meV_per_atom": 6, "band_gap_eV": 1.32, "gap_is_direct": true, "least_direct_gap_eV": 1.32, "density_g_per_cm3": 8.28, "volume_Å3_per_atom": 15.36, "magnetic_order": "antiferromagnetic", "kind_of_order_is_decided_in_this_method": true, "net_moment_μB_per_formula_unit": 0.0, "band_gap_with_spin_orbit_eV": 0.94, "dimensions_of_bonding": 3, "is_polar": false, "nearest_neighbours_Å": {"U–O": 2.07}, "neighbours": {"U1": "6 O (2 at 2.07 and 4 at 2.09 Å) [UO₆ octahedron, angles 76 to 104°]", "U2": "7 O at 2.07 to 2.40 Å [UO₇ pentagonal bipyramid]", "O1": "2 U at 2.08 Å (180° apart)", "O2": "2 U at 2.07 Å (180° apart)", "O3": "2 U at 2.07 Å (177° apart)", "O4": "3 U (1 at 2.09, 1 at 2.31 and 1 at 2.40 Å)"}, "shortest_distances_of_other_pairs_Å": {"U–U": 3.66}, "lowest_mixture_of_other_formulas": [{"formula": "U13O34", "space_group": "Amm2", "share_of_atoms": 0.855, "formation_energy_eV_per_atom": -3.41, "structure_is_from": "the Materials Project"}, {"formula": "UO3", "space_group": "I4/mmm", "share_of_atoms": 0.145, "formation_energy_eV_per_atom": -3.15, "structure_is_from": "our own calculations"}], "energy_above_that_mixture_meV_per_atom": 5}, "measured": ["Measured on U3O8 (Amm2): band gap 1.89 eV (film, UV-vis spectroscopy).", "Measured on U3O8 (α, Amm2): density 8.3 g/cm³ (theoretical density).", "Measured on U3O8 (pitchblende): density 8.3 g/cm³ (298 K).", "Measured on U3O8 (orthorhombic, Amm2): density 8.39 g/cm³ (theoretical (fully dense)).", "Measured on U3O8 (alpha): formation enthalpy -3574.8 kJ/mol (298 K).", "Measured on U3O8 (orthorhombic, Amm2): formation enthalpy -3.3682 eV/atom (298 K).", "Measured on U3O8 (Amm2): formation enthalpy -3.332 eV/atom (298 K, combustion calorimetry).", "Measured on U3O8 (C222): volume 15.08 Å³/atom (diffraction)."], "structure": {"cell": {"a": 7.111, "b": 11.467, "c": 4.144}, "sites": [["U", "2a", 0, 0, 0], ["U", "4i", 0, 0.319, 0], ["O", "2b", 0.5, 0, 0], ["O", "2d", 0, 0, 0.5], ["O", "4j", 0, 0.3144, 0.5], ["O", "8p", 0.1814, 0.143, 0]], "relaxed_in": "r²SCAN+U (U = 1 eV on uranium)", "before_relaxation": {"source": "a calculated one from the Materials Project", "space_group": "Cmcm", "cell": {"a": 11.463, "b": 7.064, "c": 8.273}, "sites": [["U", "4c", 0, 0.0007, 0.25], ["U", "8g", 0.1806, 0.4973, 0.25], ["O", "4a", 0, 0, 0], ["O", "4c", 0, 0.4732, 0.25], ["O", "8e", 0.315, 0, 0], ["O", "8g", 0.1382, 0.8102, 0.25], ["O", "8g", 0.1491, 0.1733, 0.25]]}}, "notes_on_the_results": {"notes": ["DFT reaches this structure both by itself and after a learned potential has taken the relaxation's first steps. No distortion of lower symmetry was looked for, except any that an order of spins or orbitals brings, so the crystal may be unstable against one.", "The crystal's relaxation began in space group Cmcm with 22 atoms in the primitive cell, and ended within 0.03 Å of the higher symmetry of space group Cmmm.", "Through its 6 O, U1 shares edges with 2 U, and corners with 6 U (U–O–U 139 to 180°). Through its 7 O, U2 shares edges with 3 U, and corners with 5 U.", "The formation energy is relative to uranium's fitted energy and O₂'s fitted energy.", "The crystal lies 6 meV per atom above another structure of this formula, a measured one (COD 2107047) in space group Cmcm. That structure has a formation energy of −3.374 eV per atom and 15.4 Å³ per atom, and is listed with 22 atoms in its primitive cell. On its own mesh of k-points, that structure's gap is 1.5 eV in r²SCAN+U (a full calculation may find another magnetic order, and a gap that differs by about 1 eV).", "The relaxed crystal is itself among the listed phases, one from the Materials Project, and the Materials Project or the COD lists a sample in that entry's space group, which needn't be the relaxed crystal's.", "Occupations of the f shells' natural orbitals, out of 1 for each spin, with U = 1 eV on uranium: U1, 0.30, 0.27 × 2, 0.15, 0.14, 0.11, 0.01 in both spins; U2, majority 0.99, 0.28, 0.17, 0.16, 0.11, 0.08, 0.05 and minority 0.20, 0.13, 0.12, 0.11, 0.08, 0.05, 0.01. These 5f orbitals are found without spin–orbit coupling, which would mix them, so the real states are combinations of them.", "The electrons with a U may settle in several states, and this is the lowest that a search found in this cell."]}, "run_times": {"relaxation_and_ground_state": ["The learned potential PET-OMat, first guess at the structure, which DFT may not use (22 atoms): 11 s on 4 vCPUs (AMD EPYC).", "r²SCAN+U single point, 13 runs (22 atoms): from 25 s (16 k-points, spin-polarised, light settings) to 1.7 min (36 k-points, spin-polarised, light settings) on 4 vCPUs (AMD EPYC), summing to 16 min.", "r²SCAN+U single point, 17 runs (spin-polarised): from 28 s (22 atoms, 36 k-points, light settings) to 93 s (22 atoms, 128 k-points) on 16 vCPUs (AMD EPYC), summing to 21 min.", "r²SCAN+U search for the lowest filling of the orbitals, 3 runs (22 atoms, spin-polarised, light settings): from 31 s (8 k-points) to 3.6 min (12 k-points) on 4 vCPUs (AMD EPYC), summing to 6.9 min.", "r²SCAN+U relaxation, 4 runs (22 atoms, spin-polarised): from 88 s (3×3×3 k-mesh, 7 steps) to 6.2 min (36 k-points, 17 steps) on 16 vCPUs (AMD EPYC), summing to 14 min.", "r²SCAN+U single point with band energies, 3 runs (22 atoms, spin-polarised): from 17 s (3×3×3 k-mesh, bands at 10 k-points) to 44 s (128 k-points, bands at 59 k-points) on 16 vCPUs (AMD EPYC), summing to 96 s.", "r²SCAN+U+SOC single point with band energies, 2 runs (22 atoms, 3×3×3 k-mesh): 2.4 min (bands at 10 k-points) and 16 min (with a search for the band edges over many further k-points) on 16 vCPUs (AMD EPYC).", "Together these used 16 vCPU-hours."]}}